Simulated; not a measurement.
{"formula": "C14H7F4NO", "space_group": "P-1", "property": "Bader charges", "method": {"name": "r²SCAN+rVV10, with Bader's analysis of the density", "program": "our DFT code", "known_error": "In our tests on over 100 crystals, our DFT code's and VASP's mean charges of an element differed by 0.01 e in the median, and by about 0.3 e at most, in perchlorates, where our DFT code's match a calculation with all the electrons."}, "notes": ["Sites are numbered by element in the order of the structure's list, and are given only where an element's atoms differ by 0.05 e or more.", "A Bader charge is not an oxidation state: in a salt it's usually smaller, and in an alloy it also counts how the atoms share the space.", "Our own script averages the atoms' charges, and gives any maximum of the density on a bond between two like atoms of a non-metal or metalloid to those atoms.", "The remaining notes are on the crystal's structure and ground state.", "In a crystal of molecules, the gap in r²SCAN+rVV10 was typically 35 to 45% narrower than by G₀W₀ in our tests."], "structure": {"cell": {"a": 6.161, "b": 7.117, "c": 12.09, "alpha": 88.11, "beta": 80.51, "gamma": 87.41}, "sites": [["C", "2i", 0.0567, 0.3248, 0.2171], ["C", "2i", 0.0852, 0.2515, 0.4104], ["C", "2i", 0.0995, 0.1816, 0.6051], ["C", "2i", 0.1035, 0.1161, 0.8024], ["C", "2i", 0.1133, 0.8062, 0.1716], ["C", "2i", 0.1239, 0.7443, 0.3694], ["C", "2i", 0.1391, 0.6806, 0.5553], ["C", "2i", 0.1655, 0.6092, 0.7494], ["C", "2i", 0.1808, 0.2571, 0.2952], ["C", "2i", 0.2015, 0.1827, 0.4936], ["C", "2i", 0.2056, 0.1114, 0.6937], ["C", "2i", 0.2234, 0.74, 0.255], ["C", "2i", 0.2605, 0.61, 0.6394], ["C", "2i", 0.3511, 0.283, 0.0662], ["H", "2i", 0.2537, 0.5547, 0.8147], ["H", "2i", 0.3502, 0.2076, 0.2719], ["H", "2i", 0.3775, 0.3097, -0.0238], ["H", "2i", 0.3708, 0.1313, 0.4721], ["H", "2i", 0.3823, 0.1333, 0.0836], ["H", "2i", 0.4271, 0.5535, 0.6132], ["H", "2i", 0.4624, 0.3654, 0.1049], ["O", "2i", 0.1277, 0.3387, 0.1056], ["N", "2i", 0.2382, 0.6783, 0.448], ["F", "2i", 0.203, 0.0464, 0.8855], ["F", "2i", 0.2073, 0.7992, 0.0644], ["F", "2i", 0.4108, 0.0364, 0.6705], ["F", "2i", 0.428, 0.6661, 0.2269]], "relaxed_in": "r²SCAN+rVV10", "starting_structure": "a measured one from the Crystallography Open Database"}, "values": {"mean_charges_e": {"C": 0.33, "H": 0.07, "O": -1.15, "N": -1.26, "F": -0.67}, "charges_of_unlike_sites_e": {"C1": 0.52, "C2": 0.0, "C3": 0.02, "C4": 0.63, "C5": 0.62, "C6": 0.65, "C7": 0.57, "C8": -0.03, "C9": -0.01, "C10": 0.0, "C11": 0.6, "C12": 0.59, "C13": -0.02, "C14": 0.47, "H1": 0.07, "H2": 0.08, "H3": 0.06, "H4": 0.1, "H5": 0.04, "H6": 0.12, "H7": 0.04}, "mean_basin_volumes_Å3": {"C": 8.9, "H": 6.3, "O": 15.3, "N": 15.3, "F": 15.0}}, "ground_state": {"method": "r²SCAN+rVV10", "program": "our DFT code", "energy_above_hull_meV_per_atom": 354, "magnetic_order": "none"}, "notes_on_the_results": {"notes": ["The remaining notes are on the crystal's structure and ground state.", "Its volume ends 8% smaller than in the measured structure from which it began. The calculation leaves out thermal and zero-point expansion."]}, "run_times": {"this_property": ["Our DFT code, r²SCAN+rVV10 single point with Bader charges (54 atoms, 90 k-points): 41 s on 16 vCPUs (Intel Xeon)."]}}